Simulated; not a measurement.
{"material": "amorphous La₀.₇Al₀.₃O₁.₅ on Ge", "family": "amorphous insulators on silicon, germanium and other cubic channels", "design": {"channel": "Ge", "host": "La", "guest": "Al", "share": 0.3, "nitrogen": 0}, "what": "one periodic stack of amorphous La₀.₇Al₀.₃O₁.₅ and Ge(001), with two interfaces", "formula": "Al15La35Ge88O91", "method": "A stack is periodic, with two abrupt interfaces on Ge(001), and has no native oxide, interlayer, hydrogen or fixed charge. The insulator has just enough extra anions to take the electrons of the faces' cut bonds. The insulator was melted and quenched between the faces by the learned potential PET-MAD, with every mass set to 25 u, under restraints that keep the channel whole, its back bonds free of anions, the anions apart and the film unpolarised. Then r²SCAN relaxed it for up to about eight steps at one k-point, with the channel's inner planes held, and lined up the two sides by the potentials at their atoms. The insulator's edges are medians over 6 cells of the glass alone, which PET-MAD quenched and r²SCAN relaxed. They are from PBE0 with 1/ε∞ of exact exchange, in one snapshot of PET-MAD's zero-point and 300 K vibrations. The channel's edges are HSE06's at r²SCAN's lattice, with the valence edge raised as spin–orbit coupling raises r²SCAN's. The code is our DFT code, but for the channel's lattice and spin–orbit shift and the glass's ε∞, which are VASP's.", "check_against_measurements": {"summary": "This method failed its check, against internal photoemission from one group on 12 channels and photoemission from seven groups on silicon. Between channels, a change in the insulator's conduction edge over the channel's valence edge was 0.68 eV off (root mean square), where 0.5 was allowed and predicting no change gives 0.70. A change of insulator was 0.69 eV off for electrons, against 0.64, and 0.87 for holes, against 0.92. Without silica, both were about twice as far off as predicting no change. Against internal photoemission, the conduction edges of insulators other than silica lay 0.5 eV too low on silicon, on average, and 0.5 eV too high on germanium. Barriers for holes were 0.7 eV too high on average, and Al₂O₃'s and HfO₂'s on silicon 0.9 to 2.3 eV too high. Nine of the alloy channels weren't compared, SiGe among them. The channel's gap, which the barrier for electrons subtracts, is unchecked, as are the density, the permittivity and the bonds.", "properties": {}}, "caveats": ["The potential feels no long-range field, and it sets where the ions near the interface end up, and so the interface's dipole. Melting eight pairs again in r²SCAN moved their mean barriers by up to 0.7 eV, and the standard errors leave that out.", "A stack has a gap if r²SCAN gives it over 0.3 eV at its one k-point. The others are averaged in, and the mean is unsound if they are the majority.", "By our own rule, a cell is partly crystallised if its cations' strongest Bragg peak is over half a perfect crystal's. Glassy ones have 0.15 to 0.4 of it, and some lie between.", "The hybrid's gaps of these glasses can miss those of real films by about 2 eV either way. Silica's is 9.9 eV against a measured 8.9 (Afanas'ev and Stesmans, 2000)."], "against_photoemission": "This very pair wasn't compared. In the check's Hf₂La₂O₇ on Ge, the insulator's conduction edge over the channel's valence edge is 0.71 eV above one group's measured value, and the barrier for holes is 0.65 eV below what follows from that group's gap of the insulator. This design may miss by another amount.", "this_stack": {"electron_barrier_ev": 2.843, "hole_barrier_ev": 2.045, "r2scan_gap_at_one_k_point_ev": 1.002}, "mean_of_all_stacks": {"electron_barrier_ev": 2.825, "hole_barrier_ev": 2.063, "percent_with_a_gap": 90.0}, "partly_crystallised": false, "strongest_bragg_peak_of_the_cations": 0.287, "mean_atom_of_the_channel_faces": {"bonds_to_insulator_anions": 2.0, "bonds_to_insulator_cations": 0.0, "bonds_along_the_face": 0.0, "share_with_under_four_bonds": 0.0}, "largest_force_left_ev_angstrom": 0.162, "quench_ps": 13.8, "structure_from_learned_potential": {"lattice_angstrom": [[11.361, 0.0, 0.0], [0.0, 11.361, 0.0], [0.0, 0.0, 32.968]], "sites_fractional": [["Ge", 0.0482, 0.0159, 0.4326], ["Ge", 0.2437, 0.243, 0.4324], ["Ge", 0.9773, 0.4813, 0.4316], ["Ge", 0.2848, 0.7564, 0.4272], ["Ge", 0.4786, 0.9819, 0.426], ["Ge", 0.774, 0.2596, 0.4344], ["Ge", 0.5338, 0.5204, 0.4312], ["Ge", 0.7457, 0.747, 0.4269], ["Ge", 0.1265, 0.3773, 0.3903], ["Ge", 0.3703, 0.1273, 0.3866], ["Ge", 0.1391, 0.8707, 0.3872], ["Ge", 0.3915, 0.6201, 0.3854], ["Ge", 0.6349, 0.3707, 0.3897], ["Ge", 0.8853, 0.1169, 0.3924], ["Ge", 0.6261, 0.8774, 0.3855], ["Ge", 0.8775, 0.6224, 0.3867], ["Ge", 0.0019, 0.25, 0.3468], ["Ge", 0.2515, 0.0013, 0.3432], ["Ge", 0.003, 0.7509, 0.3456], ["Ge", 0.2511, 0.5001, 0.3461], ["Ge", 0.5024, 0.2514, 0.3462], ["Ge", 0.7547, 0.0042, 0.3459], ["Ge", 0.5046, 0.752, 0.3428], ["Ge", 0.7504, 0.4999, 0.3444], ["Ge", 0.125, 0.125, 0.3015], ["Ge", 0.375, 0.375, 0.3015], ["Ge", 0.125, 0.625, 0.3015], ["Ge", 0.375, 0.875, 0.3015], ["Ge", 0.625, 0.125, 0.3015], ["Ge", 0.875, 0.375, 0.3015], ["Ge", 0.625, 0.625, 0.3015], ["Ge", 0.875, 0.875, 0.3015], ["Ge", 0.0, 0.0, 0.2584], ["Ge", 0.25, 0.25, 0.2584], ["Ge", 0.0, 0.5, 0.2584], ["Ge", 0.25, 0.75, 0.2584], ["Ge", 0.5, 0.0, 0.2584], ["Ge", 0.75, 0.25, 0.2584], ["Ge", 0.5, 0.5, 0.2584], ["Ge", 0.75, 0.75, 0.2584], ["Ge", 0.125, 0.375, 0.2154], ["Ge", 0.375, 0.125, 0.2154], ["Ge", 0.125, 0.875, 0.2154], ["Ge", 0.375, 0.625, 0.2154], ["Ge", 0.625, 0.375, 0.2154], ["Ge", 0.875, 0.125, 0.2154], ["Ge", 0.625, 0.875, 0.2154], ["Ge", 0.875, 0.625, 0.2154], ["Ge", 0.0, 0.25, 0.1723], ["Ge", 0.25, 0.0, 0.1723], ["Ge", 0.0, 0.75, 0.1723], ["Ge", 0.25, 0.5, 0.1723], ["Ge", 0.5, 0.25, 0.1723], ["Ge", 0.75, 0.0, 0.1723], ["Ge", 0.5, 0.75, 0.1723], ["Ge", 0.75, 0.5, 0.1723], ["Ge", 0.125, 0.125, 0.1292], ["Ge", 0.375, 0.375, 0.1292], ["Ge", 0.125, 0.625, 0.1292], ["Ge", 0.375, 0.875, 0.1292], ["Ge", 0.625, 0.125, 0.1292], ["Ge", 0.875, 0.375, 0.1292], ["Ge", 0.625, 0.625, 0.1292], ["Ge", 0.875, 0.875, 0.1292], ["Ge", 0.9982, 0.0001, 0.0865], ["Ge", 0.2525, 0.2487, 0.0847], ["Ge", 0.9993, 0.5015, 0.0838], ["Ge", 0.2523, 0.7453, 0.0864], ["Ge", 0.5069, 0.9984, 0.0832], ["Ge", 0.7507, 0.2465, 0.0861], ["Ge", 0.4971, 0.5083, 0.0848], ["Ge", 0.7505, 0.7479, 0.086], ["Ge", 0.1325, 0.381, 0.0408], ["Ge", 0.3797, 0.1258, 0.0401], ["Ge", 0.1209, 0.8663, 0.0463], ["Ge", 0.3828, 0.6446, 0.0382], ["Ge", 0.6259, 0.3759, 0.0464], ["Ge", 0.8752, 0.1233, 0.042], ["Ge", 0.6404, 0.8735, 0.039], ["Ge", 0.8626, 0.6199, 0.0414], ["Ge", 0.0142, 0.2377, 0.001], ["Ge", 0.2224, 0.0119, 0.005], ["Ge", 0.9836, 0.7551, 0.0019], ["Ge", 0.283, 0.4848, 0.9977], ["Ge", 0.4953, 0.2749, 0.9996], ["Ge", 0.7899, 0.9754, 0.9941], ["Ge", 0.479, 0.8202, 0.9936], ["Ge", 0.7358, 0.4919, 0.998], ["O", 0.215, 0.5315, 0.7148], ["O", 0.4837, 0.9608, 0.9701], ["Al", 0.0808, 0.4751, 0.6008], ["O", 0.4682, 0.7342, 0.9473], ["O", 0.0325, 0.2865, 0.7002], ["O", 0.3446, 0.1131, 0.8091], ["O", 0.7388, 0.5024, 0.6314], ["O", 0.8835, 0.4843, 0.7126], ["Al", 0.6338, 0.6708, 0.8417], ["O", 0.2092, 0.4746, 0.6307], ["O", 0.2351, 0.5344, 0.9495], ["La", 0.774, 0.0285, 0.8098], ["O", 0.2414, 0.1212, 0.7117], ["La", 0.5723, 0.8227, 0.6108], ["O", 0.0301, 0.1548, 0.5381], ["Al", 0.5608, 0.7098, 0.7018], ["La", 0.5971, 0.9224, 0.9045], ["O", 0.4057, 0.9616, 0.8847], ["Al", 0.852, 0.4995, 0.8457], ["O", 0.5192, 0.6796, 0.8076], ["O", 0.1973, 0.1196, 0.8835], ["O", 0.0108, 0.7586, 0.7016], ["O", 0.8209, 0.4242, 0.961], ["La", 0.042, 0.1027, 0.7391], ["O", 0.7869, 0.8058, 0.4739], ["O", 0.9016, 0.1359, 0.8666], ["La", 0.3752, 0.1204, 0.9239], ["La", 0.7202, 0.9978, 0.5103], ["La", 0.866, 0.3502, 0.6609], ["O", 0.7284, 0.5612, 0.8242], ["La", 0.8849, 0.7776, 0.9015], ["O", 0.4914, 0.6652, 0.6527], ["La", 0.2173, 0.2701, 0.564], ["La", 0.3839, 0.4864, 0.7646], ["O", 0.1347, 0.1383, 0.4503], ["O", 0.3166, 0.3029, 0.474], ["O", 0.2504, 0.6685, 0.8751], ["La", 0.2184, 0.2714, 0.8307], ["O", 0.8833, 0.3641, 0.4523], ["Al", 0.039, 0.8467, 0.6595], ["La", 0.5386, 0.4701, 0.618], ["O", 0.6718, 0.8011, 0.6734], ["O", 0.5439, 0.8485, 0.7346], ["O", 0.9575, 0.5506, 0.6214], ["O", 0.5045, 0.1144, 0.6924], ["O", 0.6102, 0.5477, 0.973], ["O", 0.5959, 0.0551, 0.7787], ["O", 0.9138, 0.8432, 0.6285], ["O", 0.4219, 0.6651, 0.7301], ["La", 0.8898, 0.3186, 0.5336], ["O", 0.6637, 0.604, 0.7198], ["O", 0.5614, 0.1062, 0.5505], ["O", 0.9746, 0.2532, 0.9487], ["O", 0.4545, 0.3733, 0.6785], ["O", 0.0027, 0.5526, 0.4766], ["O", 0.3579, 0.8944, 0.5933], ["O", 0.1118, 0.9404, 0.5636], ["La", 0.7557, 0.2289, 0.9175], ["O", 0.7712, 0.0292, 0.9442], ["O", 0.1593, 0.7947, 0.6302], ["O", 0.027, 0.685, 0.9556], ["O", 0.7892, 0.1754, 0.5745], ["Al", 0.1928, 0.5608, 0.8421], ["La", 0.0355, 0.0625, 0.9162], ["O", 0.1356, 0.6063, 0.7959], ["O", 0.3809, 0.8706, 0.45], ["O", 0.714, 0.7622, 0.9387], ["O", 0.0572, 0.0014, 0.6632], ["La", 0.4097, 0.944, 0.5249], ["O", 0.5733, 0.6073, 0.8878], ["O", 0.8533, 0.9267, 0.5548], ["O", 0.5618, 0.2242, 0.9551], ["O", 0.2671, 0.087, 0.5239], ["La", 0.5374, 0.2087, 0.8226], ["La", 0.245, 0.9431, 0.8413], ["La", 0.8283, 0.6601, 0.6805], ["La", 0.1543, 0.778, 0.7541], ["O", 0.1471, 0.4747, 0.5511], ["O", 0.0045, 0.3336, 0.596], ["La", 0.2692, 0.0102, 0.6544], ["La", 0.3946, 0.0265, 0.7483], ["O", 0.5964, 0.2596, 0.6241], ["La", 0.0543, 0.44, 0.7542], ["O", 0.5932, 0.85, 0.5345], ["O", 0.7393, 0.7057, 0.5907], ["O", 0.7728, 0.4846, 0.5483], ["O", 0.0269, 0.2303, 0.7995], ["Al", 0.8988, 0.2697, 0.8296], ["O", 0.271, 0.8571, 0.7018], ["O", 0.0506, 0.9487, 0.4819], ["O", 0.7259, 0.2177, 0.4837], ["O", 0.1251, 0.4418, 0.8691], ["O", 0.5077, 0.4849, 0.4827], ["O", 0.076, 0.8721, 0.8917], ["O", 0.6401, 0.6356, 0.4445], ["La", 0.2842, 0.654, 0.6687], ["O", 0.5001, 0.6133, 0.5627], ["O", 0.2322, 0.735, 0.5445], ["O", 0.5364, 0.3658, 0.78], ["Al", 0.6039, 0.6572, 0.9369], ["La", 0.326, 0.5533, 0.5268], ["O", 0.7002, 0.2848, 0.6999], ["Al", 0.4609, 0.7653, 0.7702], ["O", 0.342, 0.8488, 0.7871], ["Al", 0.1191, 0.039, 0.5208], ["O", 0.9293, 0.6784, 0.5555], ["O", 0.6384, 0.1036, 0.875], ["La", 0.718, 0.4321, 0.7593], ["O", 0.4072, 0.366, 0.5555], ["Al", 0.8285, 0.5669, 0.5902], ["La", 0.0524, 0.7275, 0.5046], ["O", 0.2366, 0.9598, 0.9548], ["La", 0.95, 0.0553, 0.5996], ["O", 0.2392, 0.3389, 0.7632], ["Al", 0.6457, 0.1387, 0.5957], ["O", 0.9043, 0.4254, 0.8025], ["O", 0.528, 0.0474, 0.4714], ["O", 0.1137, 0.9531, 0.7839], ["O", 0.6637, 0.011, 0.6256], ["O", 0.8462, 0.0181, 0.7444], ["La", 0.2212, 0.7568, 0.9324], ["O", 0.9152, 0.8826, 0.9779], ["O", 0.2378, 0.192, 0.6245], ["La", 0.679, 0.9962, 0.7041], ["O", 0.4045, 0.285, 0.8797], ["La", 0.0107, 0.4627, 0.9254], ["La", 0.5014, 0.268, 0.5059], ["La", 0.3997, 0.4802, 0.8969], ["Al", 0.5595, 0.2551, 0.6778], ["O", 0.8607, 0.3656, 0.8747], ["O", 0.3816, 0.3713, 0.9772], ["La", 0.6558, 0.6457, 0.5204], ["O", 0.3249, 0.4762, 0.8327], ["O", 0.9216, 0.5964, 0.8797], ["O", 0.7605, 0.2327, 0.8067], ["O", 0.2343, 0.6704, 0.467], ["La", 0.2418, 0.3212, 0.6825], ["Al", 0.2135, 0.8351, 0.5831], ["O", 0.1215, 0.1256, 0.9877], ["O", 0.7099, 0.8098, 0.8537], ["Al", 0.8652, 0.7957, 0.5816]]}, "structure_after_r2scan": {"lattice_angstrom": [[11.361, 0.0, 0.0], [0.0, 11.361, 0.0], [0.0, 0.0, 32.968]], "sites_fractional": [["Ge", 0.0386, 0.0198, 0.4293], ["Ge", 0.2399, 0.2398, 0.4314], ["Ge", 0.9822, 0.4854, 0.4299], ["Ge", 0.2805, 0.7695, 0.4309], ["Ge", 0.4833, 0.9916, 0.4243], ["Ge", 0.7772, 0.2698, 0.435], ["Ge", 0.5263, 0.5241, 0.4304], ["Ge", 0.7419, 0.7445, 0.4274], ["Ge", 0.1269, 0.377, 0.3894], ["Ge", 0.3696, 0.1296, 0.3853], ["Ge", 0.1358, 0.8735, 0.3873], ["Ge", 0.3813, 0.6267, 0.3878], ["Ge", 0.6321, 0.3743, 0.3905], ["Ge", 0.8802, 0.1243, 0.3915], ["Ge", 0.6273, 0.8785, 0.3857], ["Ge", 0.8745, 0.623, 0.3866], ["Ge", 0.0023, 0.2508, 0.3457], ["Ge", 0.2511, 0.0005, 0.3427], ["Ge", 0.0021, 0.7506, 0.3452], ["Ge", 0.2509, 0.5014, 0.3455], ["Ge", 0.5031, 0.2528, 0.3454], ["Ge", 0.7543, 0.0046, 0.3451], ["Ge", 0.5023, 0.7513, 0.3436], ["Ge", 0.7491, 0.4999, 0.344], ["Ge", 0.125, 0.125, 0.3015], ["Ge", 0.375, 0.375, 0.3015], ["Ge", 0.125, 0.625, 0.3015], ["Ge", 0.375, 0.875, 0.3015], ["Ge", 0.625, 0.125, 0.3015], ["Ge", 0.875, 0.375, 0.3015], ["Ge", 0.625, 0.625, 0.3015], ["Ge", 0.875, 0.875, 0.3015], ["Ge", 0.0, 0.0, 0.2584], ["Ge", 0.25, 0.25, 0.2584], ["Ge", 0.0, 0.5, 0.2584], ["Ge", 0.25, 0.75, 0.2584], ["Ge", 0.5, 0.0, 0.2584], ["Ge", 0.75, 0.25, 0.2584], ["Ge", 0.5, 0.5, 0.2584], ["Ge", 0.75, 0.75, 0.2584], ["Ge", 0.125, 0.375, 0.2154], ["Ge", 0.375, 0.125, 0.2154], ["Ge", 0.125, 0.875, 0.2154], ["Ge", 0.375, 0.625, 0.2154], ["Ge", 0.625, 0.375, 0.2154], ["Ge", 0.875, 0.125, 0.2154], ["Ge", 0.625, 0.875, 0.2154], ["Ge", 0.875, 0.625, 0.2154], ["Ge", 0.0, 0.25, 0.1723], ["Ge", 0.25, 0.0, 0.1723], ["Ge", 0.0, 0.75, 0.1723], ["Ge", 0.25, 0.5, 0.1723], ["Ge", 0.5, 0.25, 0.1723], ["Ge", 0.75, 0.0, 0.1723], ["Ge", 0.5, 0.75, 0.1723], ["Ge", 0.75, 0.5, 0.1723], ["Ge", 0.125, 0.125, 0.1292], ["Ge", 0.375, 0.375, 0.1292], ["Ge", 0.125, 0.625, 0.1292], ["Ge", 0.375, 0.875, 0.1292], ["Ge", 0.625, 0.125, 0.1292], ["Ge", 0.875, 0.375, 0.1292], ["Ge", 0.625, 0.625, 0.1292], ["Ge", 0.875, 0.875, 0.1292], ["Ge", 0.9974, 0.9997, 0.0868], ["Ge", 0.2507, 0.25, 0.085], ["Ge", 0.9987, 0.5027, 0.0848], ["Ge", 0.2508, 0.7462, 0.0869], ["Ge", 0.505, 0.9991, 0.0838], ["Ge", 0.7493, 0.2464, 0.0871], ["Ge", 0.4976, 0.5076, 0.0855], ["Ge", 0.75, 0.7484, 0.0867], ["Ge", 0.1293, 0.3835, 0.0414], ["Ge", 0.3763, 0.124, 0.0408], ["Ge", 0.1199, 0.866, 0.0461], ["Ge", 0.379, 0.6401, 0.0394], ["Ge", 0.6226, 0.3724, 0.0473], ["Ge", 0.8705, 0.1217, 0.0429], ["Ge", 0.636, 0.8718, 0.0403], ["Ge", 0.8617, 0.6186, 0.0422], ["Ge", 0.0107, 0.2377, 0.0038], ["Ge", 0.2206, 0.0131, 0.0056], ["Ge", 0.9799, 0.7558, 0.0026], ["Ge", 0.2779, 0.487, 0.9974], ["Ge", 0.4862, 0.2744, 0.0016], ["Ge", 0.7821, 0.9731, 0.9959], ["Ge", 0.4786, 0.8055, 0.9963], ["Ge", 0.7316, 0.4903, 0.9999], ["O", 0.1845, 0.524, 0.7139], ["O", 0.4644, 0.9479, 0.9764], ["Al", 0.0533, 0.4441, 0.6003], ["O", 0.4622, 0.7266, 0.9487], ["O", 0.0057, 0.2739, 0.7008], ["O", 0.3267, 0.1019, 0.8098], ["O", 0.7123, 0.4916, 0.6315], ["O", 0.858, 0.4756, 0.7127], ["Al", 0.6265, 0.6666, 0.8432], ["O", 0.1879, 0.4534, 0.6268], ["O", 0.2317, 0.5361, 0.9493], ["La", 0.7593, 0.01, 0.809], ["O", 0.218, 0.1032, 0.7099], ["La", 0.5454, 0.8081, 0.611], ["O", 0.0158, 0.1394, 0.5388], ["Al", 0.5321, 0.6973, 0.703], ["La", 0.576, 0.9075, 0.9061], ["O", 0.3775, 0.9324, 0.8891], ["Al", 0.8413, 0.491, 0.846], ["O", 0.5063, 0.6796, 0.8124], ["O", 0.1836, 0.1178, 0.884], ["O", 0.9907, 0.7453, 0.7007], ["O", 0.8051, 0.4248, 0.9599], ["La", 0.022, 0.0904, 0.7394], ["O", 0.7886, 0.7997, 0.4741], ["O", 0.8801, 0.1257, 0.8723], ["La", 0.3717, 0.1191, 0.9191], ["La", 0.7118, 0.9961, 0.5121], ["La", 0.8355, 0.3359, 0.6622], ["O", 0.7207, 0.5593, 0.8244], ["La", 0.8758, 0.7722, 0.9017], ["O", 0.4611, 0.6505, 0.6541], ["La", 0.2128, 0.2509, 0.5615], ["La", 0.3638, 0.4598, 0.7566], ["O", 0.125, 0.1407, 0.4475], ["O", 0.3121, 0.2946, 0.4741], ["O", 0.2297, 0.6603, 0.873], ["La", 0.1993, 0.2647, 0.8294], ["O", 0.8861, 0.3746, 0.4535], ["Al", 0.0127, 0.837, 0.6594], ["La", 0.5131, 0.4577, 0.6179], ["O", 0.6417, 0.788, 0.674], ["O", 0.5176, 0.8339, 0.7362], ["O", 0.934, 0.5302, 0.6182], ["O", 0.4817, 0.1006, 0.6934], ["O", 0.6033, 0.5558, 0.9802], ["O", 0.582, 0.0365, 0.7795], ["O", 0.8888, 0.8267, 0.6287], ["O", 0.3972, 0.6503, 0.7332], ["La", 0.8844, 0.3117, 0.5355], ["O", 0.6371, 0.5927, 0.7209], ["O", 0.5381, 0.1043, 0.5501], ["O", 0.9689, 0.2554, 0.9523], ["O", 0.4276, 0.3576, 0.6807], ["O", 0.0355, 0.5655, 0.47], ["O", 0.3363, 0.8705, 0.5881], ["O", 0.0975, 0.9107, 0.5558], ["La", 0.7356, 0.2204, 0.9176], ["O", 0.7525, 0.025, 0.947], ["O", 0.1383, 0.7955, 0.6305], ["O", 0.0224, 0.6854, 0.9568], ["O", 0.7667, 0.1555, 0.5727], ["Al", 0.1654, 0.5556, 0.84], ["La", 0.0269, 0.0618, 0.9196], ["O", 0.0896, 0.5999, 0.7973], ["O", 0.3841, 0.8836, 0.4467], ["O", 0.7051, 0.7572, 0.9404], ["O", 0.0296, 0.9914, 0.6629], ["La", 0.4004, 0.9447, 0.523], ["O", 0.5696, 0.5988, 0.8897], ["O", 0.8428, 0.9137, 0.5544], ["O", 0.5476, 0.2229, 0.9569], ["O", 0.2478, 0.0739, 0.5209], ["La", 0.5218, 0.1952, 0.8216], ["La", 0.2214, 0.9366, 0.8409], ["La", 0.8014, 0.6492, 0.6796], ["La", 0.1343, 0.7616, 0.7539], ["O", 0.1001, 0.4226, 0.5486], ["O", 0.9711, 0.3027, 0.603], ["La", 0.2468, 0.9895, 0.653], ["La", 0.3679, 0.0087, 0.7482], ["O", 0.5778, 0.2483, 0.6257], ["La", 0.0291, 0.4305, 0.753], ["O", 0.582, 0.8456, 0.5335], ["O", 0.7138, 0.6932, 0.5926], ["O", 0.7471, 0.468, 0.5481], ["O", 0.0041, 0.21, 0.803], ["Al", 0.8794, 0.2563, 0.8329], ["O", 0.2558, 0.8424, 0.7016], ["O", 0.029, 0.9505, 0.4779], ["O", 0.7282, 0.2214, 0.4833], ["O", 0.1119, 0.4342, 0.8696], ["O", 0.4931, 0.4881, 0.4813], ["O", 0.063, 0.8719, 0.8932], ["O", 0.633, 0.6366, 0.4446], ["La", 0.2534, 0.6404, 0.6664], ["O", 0.4737, 0.6068, 0.5616], ["O", 0.1815, 0.6815, 0.5548], ["O", 0.5186, 0.3605, 0.7835], ["Al", 0.5978, 0.6481, 0.9388], ["La", 0.2993, 0.5428, 0.5269], ["O", 0.6732, 0.2723, 0.7027], ["Al", 0.439, 0.7499, 0.7732], ["O", 0.3178, 0.8325, 0.7889], ["Al", 0.1015, 0.0253, 0.5188], ["O", 0.8921, 0.6653, 0.5526], ["O", 0.5856, 0.1005, 0.8842], ["La", 0.6971, 0.4282, 0.7607], ["O", 0.3965, 0.3607, 0.5551], ["Al", 0.8028, 0.5528, 0.5894], ["La", 0.0236, 0.7353, 0.5064], ["O", 0.2236, 0.9632, 0.9555], ["La", 0.9348, 0.0503, 0.5992], ["O", 0.2119, 0.3205, 0.7596], ["Al", 0.6235, 0.1275, 0.5959], ["O", 0.8814, 0.4067, 0.8032], ["O", 0.5282, 0.0559, 0.4704], ["O", 0.0943, 0.9397, 0.7827], ["O", 0.635, 0.9979, 0.6248], ["O", 0.8242, 0.0051, 0.7447], ["La", 0.2194, 0.7619, 0.93], ["O", 0.9076, 0.8834, 0.98], ["O", 0.2152, 0.1696, 0.6223], ["La", 0.6525, 0.9813, 0.7054], ["O", 0.385, 0.2889, 0.877], ["La", 0.0004, 0.4596, 0.9261], ["La", 0.5015, 0.2708, 0.505], ["La", 0.381, 0.4872, 0.888], ["Al", 0.5356, 0.2417, 0.6791], ["O", 0.8491, 0.3595, 0.8765], ["O", 0.3757, 0.3723, 0.9804], ["La", 0.6352, 0.6396, 0.5211], ["O", 0.2961, 0.4765, 0.8252], ["O", 0.9108, 0.5901, 0.8797], ["O", 0.7354, 0.2151, 0.8149], ["O", 0.2438, 0.7208, 0.4791], ["La", 0.2106, 0.2993, 0.6797], ["Al", 0.1919, 0.8113, 0.5813], ["O", 0.1184, 0.1278, 0.9912], ["O", 0.7007, 0.8066, 0.8551], ["Al", 0.839, 0.7833, 0.5817]]}, "definitions": "The barrier for holes is the channel's valence edge less the insulator's, and that for electrons is the insulator's conduction edge less the channel's. By our own rule, the glass's valence edge passes over one filled level for every 20 anions, which in oxides usually puts it 0.2 to 0.7 eV under the highest, and with nitrogen can put it further. Its conduction edge passes over up to as many empty levels that are spread over fewer than ten atoms.", "run_times": ["r²SCAN and HSE06 on the channel's crystal in our DFT code (8 atoms): 44 s on 16 vCPUs (Intel Xeon).", "melt, quench and vibrations of the glass with PET-MAD, 6 runs (100 atoms): 1,392 to 1,941 s each on 4 vCPUs (AMD EPYC).", "r²SCAN relaxation of the glass in our DFT code, 6 runs (100 atoms): 110 to 1,092 s each on 16 vCPUs (AMD EPYC, Intel Xeon).", "levels of the glass in our DFT code, once with HSE06 and twice with dielectric-dependent PBE0, 6 runs (100 atoms): 223 to 820 s each on 16 vCPUs (AMD EPYC, Intel Xeon).", "melt and quench of the insulator on the channel with PET-MAD, 10 runs (229 atoms): 606 to 1,008 s each on 16 vCPUs (AMD EPYC, Intel Xeon).", "r²SCAN relaxation of the stack in our DFT code, 10 runs (229 atoms): 385 to 1,187 s each on 16 vCPUs (Intel Xeon)."]}